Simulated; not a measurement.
{"step": "CH3CH2O* → CH3CHO* + H*", "face": "Ni(111)", "about": "Part of a network of reactions for the thermal atomic layer deposition of Ni on itself. The slab was cut from the crystal at rev-vdW-DF2's lattice (a = 3.497 Å), and is 6.1 Å thick, with its lowest 50% of atoms held. It's a magnet in rev-vdW-DF2, with up to 0.7 μB on an atom, and the learned potentials that proposed its structures take no spin. In rev-vdW-DF2's tests of this slab with Cl, CO and an adatom, a finer k-mesh than the energies' moved an energy of adsorption by up to 0.01 eV (0.8%), a wider cell (where the site was the same) by 0.007 eV (0.4%), and more held layers by 0.01 eV (0.6%), where the percentages are of those energies' mean size. r²SCAN+rVV10 makes the clean slab a stronger magnet than rev-vdW-DF2 does (0.81 μB an atom against 0.65), and can stand apart on it: counted from CH₄ and H₂, it puts a C atom 0.48 eV higher, against at most 0.13 on the pure metals without spin.", "method": "Plane-wave PAW DFT in our DFT code. rev-vdW-DF2 made the structures and vibrations, from starts that learned potentials proposed, and r²SCAN+rVV10, optB88-vdW and RPBE are single points on those structures. optB88-vdW is close kin to rev-vdW-DF2, so their agreement shows little, and RPBE has no dispersion, so it binds large fragments too weakly. A star marks what is adsorbed. Each fragment is alone in its cell on a clean face, where a film that grows is crowded and rough. Energies are electronic, with no zero-point energy unless they say so. The slab is Ni64, with its lowest 32 atoms held, in a cell of 0.85 nm² by 22.5 Å, with a dipole correction. Its k-mesh is 2×2 shifted for structures and 3×3 shifted for energies, which are extrapolated from a Gaussian smearing of 0.2 eV. Each energy had a search for lower electronic states. rev-vdW-DF2's also tested for a magnet, and the other methods have spin only where it found one. Wavenumbers are with the slab held still, so by the reduced mass the stretch of a bond to one of its atoms is too low, by up to about half where that atom is much the lighter. Reactants and products are each at their lowest found, and apart, from runs that aren't among those timed here. Atoms count as bonded within 1.22 times the sum of their covalent radii plus 0.1 Å, and hollows of different stacking aren't told apart.", "search": "The learned potential PET-MAD began 18 scans and 40 guesses with the bonds half made, and refined the lowest, which it also tried at 24 other places. Another learned potential climbed from 32 copies of the lowest tops. DFT tried 1 of the lowest paths, and a lower one may exist. Moves between sites and conformers are taken to be faster than the step. One calculator jumped between all these structures, which is the likely cause of any warning on its trajectory's energy.", "known_errors": ["Against 15 barriers of small molecules on Ru, Rh, Ir and NiAl, derived from measurements (three are those of functionals that match molecular beams, one of them RPBE), the mean absolute error was 0.41 eV (46% of the mean size) in rev-vdW-DF2, 0.50 (55%) in r²SCAN+rVV10, 0.35 (39%) in optB88-vdW and 0.16 (18%) in RPBE. On average rev-vdW-DF2 put the 7 from the gas 0.56 eV (77%) too low, the 5 splittings on the surface 0.29 eV (31%) too low and the 3 recombinations 0.28 eV (22%) too high. In rev-vdW-DF2, 29 differences between them of over 0.2 eV (0.87 on average) were 58% off, and 86% had the right sign. So rev-vdW-DF2 missed our pass mark (0.2 eV and 25%, with differences under 50% off and 85% right in sign). RPBE met it. Trends between faces are barely tested. No measured case had a halogen, a precursor or a large ligand, or was on Mo or a silicide.", "A random 162 steps were searched again on PET-MAD alone, about three times as hard and from another seed. In rev-vdW-DF2 its top was over 0.1 eV lower (about 14% of a typical barrier) in 24, and that much higher in 11. Only 10 of the lower ones were converged saddles that lead to the products, and those were at most 0.5 eV lower.", "As a test of the program alone, VASP made r²SCAN+rVV10 single points on the same structures for 1099 steps of smaller fragments without spin. Its barriers differed from our DFT code's by a mean 0.004 eV (0.6% of their mean size), and by at most 0.03."], "outcome": "The top is a saddle that was converged on DFT's forces, with a negative curvature along its mode. DFT relaxations from its two sides gave the structures before and after it. Those could stop at 0.05 eV/Å, so either may be a shelf and no true minimum.", "top_above_the_reactants_eV": {"rev-vdW-DF2": 0.86, "r²SCAN+rVV10": 0.98, "optB88-vdW": 0.95, "RPBE": 1.0, "range": "0.14 eV, 15% of their mean size (0.12 eV without RPBE)"}, "reaction_energy_eV": {"rev-vdW-DF2": 0.22, "r²SCAN+rVV10": 0.37, "optB88-vdW": 0.29, "RPBE": 0.42, "range": "0.20 eV, 62% of their mean size (0.15 eV without RPBE)", "signs": "agree"}, "rates": {"about": "By transition-state theory, at kT/h over the highest in free energy of the top and the two sides, with no tunnelling, diffusion or count of equivalent paths. Where two fragments meet, a constant is per site, and is to be multiplied by both coverages. The adsorbate's atoms vibrate harmonically on a rigid slab, with imaginary modes and those under 50 cm⁻¹ raised to that, which understates the entropy of what is loosely bound.", "°C": [200, 300, 400], "forward": {"rev-vdW-DF2_zero_point_change_to_the_top_eV": -0.19, "rev-vdW-DF2_prefactor_over_the_top_at_300_°C_per_s": "7.1e+12", "log10_rate_constant_per_s": {"rev-vdW-DF2": [5.6, 7.0, 7.9], "r²SCAN+rVV10": [4.4, 5.9, 7.0], "optB88-vdW": [4.7, 6.2, 7.2], "RPBE": [4.1, 5.7, 6.8], "range": [1.5, 1.3, 1.1], "range_without_RPBE": [1.2, 1.1, 0.9]}}, "backward": {"rev-vdW-DF2_zero_point_change_to_the_top_eV": -0.01, "rev-vdW-DF2_prefactor_over_the_top_at_300_°C_per_s": "2.1e+13", "log10_rate_constant_per_s": {"rev-vdW-DF2": [6.5, 7.8, 8.7], "r²SCAN+rVV10": [6.9, 8.1, 8.9], "optB88-vdW": [6.4, 7.7, 8.5], "RPBE": [7.1, 8.3, 9.1], "range": [0.7, 0.6, 0.6], "range_without_RPBE": [0.5, 0.4, 0.4]}}}, "in_rev-vdW-DF2": {"apart": {"CH3CH2O*": "O to 3 Ni", "CH3CHO*": "C to 1 Ni; O to 2 Ni", "H*": "H to 3 Ni"}, "along_the_path": {"before": {"eV_against_the_top_on_the_structures_mesh": -0.74, "parting_C5–H7_Å": 1.1, "bonded": "O to 3 Ni"}, "top": {"eV_against_the_top_on_the_structures_mesh": 0.0, "parting_C5–H7_Å": 1.54, "bonded": "C to 1 Ni; H to 1 Ni; O to 2 Ni"}, "after": {"eV_against_the_top_on_the_structures_mesh": -0.55, "parting_C5–H7_Å": 2.47, "bonded": "C to 1 Ni; H to 3 Ni; O to 2 Ni"}}, "at_the_top": {"bonds_to_the_slab_Å": {"C5–Ni(s)": [2.12], "H7–Ni(s)": [1.53], "O8–Ni(s)": [1.98, 1.98]}, "own_bonds_Å": {"C1–H2": 1.1, "C1–H3": 1.1, "C1–H4": 1.1, "C1–C5": 1.51, "C5–H6": 1.1, "C5–O8": 1.38}, "bader_charge_e": -0.48, "bader_charges_e": {"C1": 0.03, "H2": 0.03, "H3": 0.02, "H4": 0.02, "C5": 0.46, "H6": 0.05, "H7": -0.06, "O8": -1.02}, "work_function_eV": {"clean": 5.33, "with_it": 4.57}, "d_band_centre_of_the_bonded_atoms_when_clean_eV": -1.46, "moment_of_the_cell_μB": {"clean": 41.45, "with_it": 41.2}, "largest_move_of_a_slab_atom_Å": 0.1, "wavenumbers_cm-1": "886i 83 98 138 209 227 298 343 493 539 860 969 1044 1070 1154 1309 1349 1411 1419 1829 2915 2955 2983 3019", "structure_Å": "C1 0.00 0.00 3.06; H2 0.67 -0.32 3.87; H3 -0.87 0.52 3.48; H4 -0.36 -0.89 2.52; C5 0.77 0.91 2.13; H6 1.05 1.87 2.57; H7 -0.47 1.43 1.37; O8 1.86 0.29 1.54; Ni(s) 0.30 1.19 0.08; Ni(s) 2.87 1.17 0.08; Ni(s) 1.61 -1.03 0.08"}}, "run_times": ["a search for a fragment's poses with the learned potential PET-MAD (72 atoms): 415 s on 16 vCPUs (AMD EPYC).", "a search for a step's saddles with the learned potential PET-MAD (72 atoms): 907 s on 16 vCPUs (Intel Xeon).", "rev-vdW-DF2 search for a saddle and its ends in our DFT code, with the learned potential PET-MAD choosing the steps (72 atoms): 1,358 s on 16 vCPUs (Intel Xeon).", "rev-vdW-DF2 relaxation of a slab in our DFT code (64 atoms): 78 s on 16 vCPUs (AMD EPYC).", "rev-vdW-DF2 single point on a slab in our DFT code, with a search for lower electronic states, 3 runs (64 to 72 atoms): 145 to 298 s each on 16 vCPUs (AMD EPYC, Intel Xeon).", "r²SCAN+rVV10 single point on a slab in our DFT code, with a search for lower electronic states, 2 runs (64 to 72 atoms): 550 to 868 s each on 16 vCPUs (Intel Xeon).", "optB88-vdW single point on a slab in our DFT code, with a search for lower electronic states, 2 runs (64 to 72 atoms): 158 to 329 s each on 16 vCPUs (AMD EPYC, Intel Xeon).", "RPBE single point on a slab in our DFT code, with a search for lower electronic states, 2 runs (64 to 72 atoms): 316 to 392 s each on 16 vCPUs (Intel Xeon).", "searches for saddles and their ends with a learned potential, and not DFT (72 atoms): 23 s on one shared H100.", "rev-vdW-DF2 force constants of an adsorbate by finite differences in our DFT code, 2 runs (72 atoms): 758 to 807 s each on 16 vCPUs (Intel Xeon)."]}